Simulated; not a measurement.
{"formula": "K2SnBr6", "space_group": "P2_1/c", "property": "relaxed structure and formation energy", "method": {"name": "r²SCAN+rVV10", "program": "dft", "known_error": "On compounds with a large volume per atom in our tests, it missed measured formation enthalpies by 0.06 eV per atom and volumes by 1.7% on average. Its competing phases and elements may have used one too. Put on one zero, their energies agreed within 0.13 meV per atom in nine of ten, but about one magnetic run in fifty ended in another state."}, "notes": ["A learned potential took the relaxation's first steps, and DFT finished it. No distortion of lower symmetry was looked for, except any that an order of spins or orbitals brings, so the crystal may be unstable against one.", "The values with spin–orbit coupling rest on a further run, with no atom moved. All the others leave it out.", "The hull is built from a list of measured and predicted phases of these elements, in the same method. Most of those were relaxed by a learned potential and then loosely by DFT, which in a few left the potential's cell as it was.", "A label such as Br1 counts that element's sites, in the structure's order.", "The formation energy is relative to bcc K, grey Sn and solid Br₂.", "The gap of a halide in r²SCAN+rVV10 is typically 25 to 35% too narrow, by our tests."], "values": {"formation_energy_eV_per_atom": -1.363, "energy_above_hull_meV_per_atom": 0, "cohesive_energy_eV_per_atom": 2.94, "band_gap_eV": 2.14, "gap_is_direct": true, "least_direct_gap_eV": 2.14, "density_g_per_cm3": 3.9, "volume_Å3_per_atom": 31.98, "magnetic_order": "none", "formation_energy_with_spin_orbit_eV_per_atom": -1.359, "band_gap_with_spin_orbit_eV": 2.07, "least_direct_gap_with_spin_orbit_eV": 2.07, "dimensions_of_bonding": 3, "is_polar": false, "nearest_neighbours_Å": {"Sn–Br": 2.62, "K–Br": 3.3}, "neighbours": {"K": "9 Br (8 at 3.30 to 3.56 and 1 at 4.05 Å) [1 more Br at 4.29 Å]", "Sn": "6 Br (2 at 2.62 and 4 at 2.63 Å) [SnBr₆ octahedron]", "Br1": "1 Sn at 2.62 Å and 3 K (1 at 3.33, 1 at 3.34 and 1 at 4.05 Å)", "Br2": "1 Sn at 2.63 Å and 3 K (1 at 3.37, 1 at 3.53 and 1 at 3.54 Å)", "Br3": "1 Sn at 2.63 Å and 3 K (1 at 3.30, 1 at 3.47 and 1 at 3.56 Å)"}, "lowest_mixture_of_other_formulas": [{"formula": "SnBr4", "space_group": "P2_1/c", "share_of_atoms": 0.556, "formation_energy_eV_per_atom": -0.744, "structure_is_from": "the Materials Project"}, {"formula": "KBr", "space_group": "Fm-3m", "share_of_atoms": 0.444, "formation_energy_eV_per_atom": -1.979, "structure_is_from": "the Materials Project"}], "energy_above_that_mixture_meV_per_atom": -70}, "measured": ["The measured enthalpy of formation is −1.398 eV per atom, at 298 K, by solution calorimetry, taken here to be of the form with space group P2_1/c (Makhija and Wastland, Journal of the Chemical Society Dalton Transactions, 1977). Measured enthalpies take bromine as liquid, and the calculation as solid.", "A measured enthalpy of formation is usually for about 298 K, and from the elements in their standard states. It includes zero-point motion and the heat that the compound and its elements take up from 0 K, which a calculated formation energy leaves out.", "Measured on K2SnBr6 (phase not stated): density 3.783 g/cm³.", "Measured: formation enthalpy -1214 kJ/mol (at 298 K, by solution calorimetry)."], "structure": {"cell": {"a": 7.323, "b": 7.514, "c": 12.715, "beta": 124.64}, "sites": [["K", "4e", 0.2707, 0.0627, 0.7513], ["Sn", "2a", 0, 0, 0], ["Br", "4e", 0.1777, 0.0023, 0.2458], ["Br", "4e", 0.2286, 0.7123, 0.0296], ["Br", "4e", 0.3253, 0.2001, 0.0362]], "relaxed_in": "r²SCAN+rVV10", "before_relaxation": {"source": "a calculated one from the Materials Project", "space_group": "P2_1/c", "cell": {"a": 7.483, "b": 7.692, "c": 12.873, "beta": 125.06}, "sites": [["K", "4e", 0.2696, 0.062, 0.7518], ["Sn", "2a", 0, 0, 0], ["Br", "4e", 0.1746, 0.0075, 0.2439], ["Br", "4e", 0.2268, 0.7182, 0.0322], ["Br", "4e", 0.3194, 0.196, 0.0358]]}}, "notes_on_the_results": {"notes": ["Another structure of this formula, one from the Materials Project in space group P4/mnc, lies 5 meV per atom above the crystal, which counts as a tie, and has nearly the same volume.", "The relaxed crystal is itself among the listed phases, one from the Materials Project, and the Materials Project or the COD lists a sample in its space group.", "No moments survive from a start with parallel spins.", "The band gap is direct, at Γ. The valence bands are as high at the zone-boundary point k = (0.5, 0.5, −0.5), to within 0.01 eV. Here k is in the reciprocal axes of the conventional cell."]}, "run_times": {"relaxation_and_ground_state": ["r²SCAN+rVV10 single point, 2 runs (18 atoms): 18 s (12 k-points) and 24 s (18 k-points, spin-polarised) on 4 vCPUs.", "r²SCAN+rVV10 single point (18 atoms, 72 k-points): 3 s on one H100 GPU.", "r²SCAN+rVV10 relaxation (18 atoms, 18 k-points, 5 steps): 25 s on 4 vCPUs (Intel Xeon 6975P-C).", "r²SCAN+rVV10 single point with band energies (18 atoms, 24 k-points, bands at 53 k-points): 10 s on 16 vCPUs (AMD EPYC).", "r²SCAN+rVV10 single point with band energies (18 atoms, 24 k-points, bands at 25 k-points): 33 s on 4 vCPUs (Intel Xeon Platinum 8488C).", "r²SCAN+rVV10+SOC single point with band energies (18 atoms, 12 k-points, bands at 12 k-points): 44 s on 16 vCPUs (Intel Xeon).", "Together these used 21 vCPU-minutes and 3 s of an H100."]}}